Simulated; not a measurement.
{"formula": "Ag2SnTeS2", "space_group": "Imm2", "property": "dielectric response", "method": {"name": "r²SCAN perturbation theory for the field, and r²SCAN+rVV10 finite displacements for the vibrations, at 0 K", "program": "dft"}, "notes": ["In our tests on crystals that have gaps under 1.5 eV and no Pb or Bi, the electronic permittivity was up to 40% off.", "The indices and the reflectance, at normal incidence, hold well below the gap and above the vibrations, and the polarisability is by Clausius and Mossotti's relation. A single permittivity is a mean over directions, and the single index and the reflectance follow from the mean electronic permittivity. The principal indices are listed lowest first, and the birefringence is their spread.", "Tensors have x along a and y in the plane of a and b, and a Born tensor is that of the atom at its site's listed position, with a row for each direction of the field.", "The listed frequencies are harmonic, at Γ and transverse, with each degenerate set given once. Stability away from Γ wasn't calculated.", "The static permittivity is for a cell that keeps its shape, so it leaves out any part from a piezoelectric strain.", "The values leave out spin–orbit coupling.", "The remaining notes are on the crystal's structure and ground state.", "r²SCAN+rVV10 puts Cu's and Ag's filled d levels too high, so such a compound's gap is typically 0.6 to 1.1 eV too narrow, and can close."], "caution": "Some of these results are doubtful; see the notes after them.", "structure": {"cell": {"a": 4.295, "b": 12.346, "c": 6.053}, "sites": [["Ag", "4d", 0, 0.3155, 0], ["Sn", "2a", 0, 0, 0.0825], ["Te", "2b", 0, 0.5, 0.284], ["S", "4d", 0, 0.1661, 0.286]], "relaxed_in": "r²SCAN+rVV10", "starting_structure": "a calculated one, made by putting other elements into a structure from the Materials Project or the Crystallography Open Database and relaxing it with the learned potential PET-OMat"}, "values": {"static_permittivity": 12.3, "electronic_permittivity": 9.24, "ionic_permittivity": 3.07, "refractive_index": 3.04, "principal_refractive_indices": [2.896, 3.037, 3.18], "birefringence": 0.284, "reflectance_below_the_gap": 0.255, "electronic_polarisability_Å3_per_formula_unit": 28.1, "static_permittivity_tensor": [[13.8, 0, 0], [0, 11.6, 0], [0, 0, 11.5]], "electronic_permittivity_tensor": [[10.1, 0, 0], [0, 8.39, 0], [0, 0, 9.22]], "born_charges_e": [{"site": "Ag", "mean": 1.18, "tensor": [[1.21, 0, 0], [0, 1.08, 0.01], [0, -0.25, 1.25]]}, {"site": "Sn", "mean": 3.06, "tensor": [[3.61, 0, 0], [0, 2.89, 0], [0, 0, 2.68]]}, {"site": "Te", "mean": -1.43, "tensor": [[-2.75, 0, 0], [0, -0.52, 0], [0, 0, -1.02]]}, {"site": "S", "mean": -2.0, "tensor": [[-1.64, 0, 0], [0, -2.27, -0.36], [0, -0.49, -2.08]]}], "infrared_active_frequencies_cm-1": [39, 46, 55, 82, 97, 122, 159, 173, 212, 212, 222, 337, 351], "permittivity_that_each_adds": [0.42, 0.06, 0.02, 0.13, 0.17, 0.01, 0.81, 0.06, 0.18, 0.37, 0.43, 0.13, 0.27], "other_optical_frequencies_cm-1": [23, 236], "highest_polar_longitudinal_frequency_cm-1": 368}, "ground_state": {"method": "r²SCAN+rVV10", "program": "dft", "energy_above_hull_meV_per_atom": 67, "magnetic_order": "none"}, "notes_on_the_results": {"notes": ["The least direct gap is only 0.34 eV in r²SCAN, whose gaps are usually too narrow, so the electronic permittivity and the figures that follow from it may be too large. In our tests r²SCAN's ε∞ was 7% above measurement in GaAs, but 29% in Cu₂O, whose band edge has d states.", "Of the 3.07 that the ions add to the mean permittivity, 0.81 comes from the vibration at 159 cm⁻¹ (kinetic energy 51% Sn and 48% Te), 0.43 from that at 222 cm⁻¹ (85% S and 12% Ag) and 0.42 from that at 39 cm⁻¹ (64% Ag and 22% Sn). The polar vibrations' mean frequency, weighted by what each adds and taken over inverse squares, is 87 cm⁻¹.", "The lowest optical vibration's kinetic energy is 86% Ag and 14% S, and the highest one's 77% S and 23% Sn."], "on_the_method": {"known_error": "In our tests against measurements, in r²SCAN, electronic permittivities over 5, in transition metals' compounds, were typically 16% too high (12 crystals), and static ones under 20 in those compounds were 13% off (10, mostly measured at room temperature)."}}, "run_times": {"this_property": ["r²SCAN+rVV10 finite-difference Γ-point phonons with their ground state (6 atoms, 243 k-points): 58 s on 16 vCPUs (AMD EPYC).", "r²SCAN DFPT permittivity and Born charges with their ground state (6 atoms, 243 k-points, further k-points of its own for the field's response): 52 s on 16 vCPUs (AMD EPYC).", "Together these used 29 vCPU-minutes."]}}